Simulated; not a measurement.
{"formula": "RbHgAsSe3", "space_group": "P2_1/m", "property": "relaxed structure and formation energy", "method": {"name": "r²SCAN+rVV10", "program": "dft"}, "notes": ["The values with spin–orbit coupling rest on a further run, with no atom moved. All the others leave it out.", "The hull is built from a list of measured and predicted phases of these elements, in the same method. Most of those were relaxed by a learned potential and then loosely by DFT, which in a few left the potential's cell as it was.", "A label such as Se1 counts that element's sites, in the structure's order.", "Our list of phases has no other structure of this formula, so none was compared.", "Without spin–orbit coupling, a narrow gap in r²SCAN+rVV10 of a compound of Sb, Te, Hg or Tl can be too wide as well as too narrow."], "caution": "Some of these results are doubtful; see the notes after them.", "structure": {"cell": {"a": 7.994, "b": 4.103, "c": 10.921, "beta": 109.14}, "sites": [["Rb", "2e", 0.2727, 0.25, 0.3007], ["Hg", "2e", 0.0989, 0.25, 0.6331], ["As", "2e", 0.6816, 0.25, 0.1096], ["Se", "2e", 0.0912, 0.25, 0.8732], ["Se", "2e", 0.5578, 0.25, 0.8797], ["Se", "2e", 0.7499, 0.25, 0.4476]], "relaxed_in": "r²SCAN+rVV10", "before_relaxation": {"source": "a calculated one from the Alexandria database", "space_group": "P2_1/m", "cell": {"a": 8.968, "b": 4.184, "c": 10.525, "beta": 108.07}, "sites": [["Rb", "2e", 0.2154, 0.25, 0.2557], ["Hg", "2e", 0.1031, 0.25, 0.6255], ["As", "2e", 0.6646, 0.25, 0.1083], ["Se", "2e", 0.1364, 0.25, 0.889], ["Se", "2e", 0.5423, 0.25, 0.8683], ["Se", "2e", 0.7752, 0.25, 0.4702]]}}, "values": {"formation_energy_eV_per_atom": -0.519, "energy_above_hull_meV_per_atom": 43, "cohesive_energy_eV_per_atom": 2.64, "band_gap_eV": 1.02, "gap_is_direct": false, "least_direct_gap_eV": 1.07, "density_g_per_cm3": 5.87, "volume_Å3_per_atom": 28.2, "magnetic_order": "none", "formation_energy_with_spin_orbit_eV_per_atom": -0.523, "band_gap_with_spin_orbit_eV": 0.98, "least_direct_gap_with_spin_orbit_eV": 1.05, "dimensions_of_bonding": 3, "is_polar": false, "nearest_neighbours_Å": {"As–Se": 2.38, "Hg–Se": 2.64, "Rb–Se": 3.42}, "neighbours": {"Rb": "7 Se at 3.42 to 3.62 Å", "Hg": "4 Se (1 at 2.64, 2 at 2.67 and 1 at 2.86 Å) [HgSe₄ tetrahedron, angles 100 to 119°]", "As": "5 Se (1 at 2.38, 2 at 2.71 and 2 at 2.83 Å) [AsSe₅ square pyramid]", "Se1": "1 Hg at 2.64 Å, 2 As at 2.71 Å and 2 Rb at 3.56 Å", "Se2": "3 As (1 at 2.38 and 2 at 2.83 Å) and 2 Rb at 3.42 Å", "Se3": "3 Hg (2 at 2.67 and 1 at 2.86 Å) and 3 Rb (2 at 3.48 and 1 at 3.62 Å)"}, "shortest_distances_of_other_pairs_Å": {"Hg–Hg": 3.49, "Rb–Hg": 3.87}, "lowest_mixture_of_other_formulas": [{"formula": "RbAsSe2", "space_group": "C2/c", "share_of_atoms": 0.667, "formation_energy_eV_per_atom": -0.716, "structure_is_from": "the Materials Project"}, {"formula": "HgSe", "space_group": "P3_221", "share_of_atoms": 0.333, "formation_energy_eV_per_atom": -0.254, "structure_is_from": "the Materials Project"}], "energy_above_that_mixture_meV_per_atom": 43}, "notes_on_the_results": {"notes": ["DFT reaches this structure both by itself and after a learned potential has taken the relaxation's first steps. No distortion of lower symmetry was looked for, except any that an order of spins or orbitals brings, so the crystal may be unstable against one.", "The crystal's relaxation moved far from the starting structure.", "Through its 4 Se, Hg shares edges with 2 Hg, and corners with 2 Hg (Hg–Se–Hg 100°) and 2 As. Through its 5 Se, As shares edges with 4 As, and corners with 2 Hg. That count leaves out Rb.", "The formation energy is relative to bcc Rb, solid Hg, grey As and trigonal Se.", "The HgSe in the mixture lies 24 meV per atom below its usual form, which is in space group F-43m (COD 9000047).", "No moments survive from a start with parallel spins.", "The band gap is indirect, from Γ to the zone-boundary point k = (0.5, 0, −0.5). The least direct gap lies at the zone-boundary point k = (0.5, 0, −0.5). Here k is in the reciprocal axes of the conventional cell."], "on_the_method": {"known_error": "On compounds with a large volume per atom in our tests, it missed measured formation enthalpies by 0.06 eV per atom and volumes by 1.7% on average. Its competing phases and elements may have used any of our builds. Put on one zero, their energies agreed within 0.13 meV per atom in nine of ten, but about one magnetic run in fifty ended in another state."}}, "run_times": {"relaxation_and_ground_state": ["The learned potential PET-MAD, first guess at the structure, which DFT may not use (12 atoms): 14 s on 4 vCPUs (AMD EPYC).", "r²SCAN+rVV10 single point, 3 runs (12 atoms): from 9 s (18 k-points) to 30 s (30 k-points, spin-polarised) on 4 vCPUs (Intel Xeon), summing to 65 s.", "r²SCAN+rVV10 single point (12 atoms, 120 k-points): 12 s on 16 vCPUs (Intel Xeon).", "r²SCAN+rVV10 relaxation, 3 runs (12 atoms): from 7 s (30 k-points, 2 steps) to 46 s (30 k-points, 10 steps) on 16 vCPUs (Intel Xeon), summing to 70 s.", "r²SCAN+rVV10 single point with band energies (12 atoms, 30 k-points, bands at 89 k-points): 11 s on 16 vCPUs (Intel Xeon).", "r²SCAN+rVV10 single point with band energies (12 atoms, 30 k-points, bands at 15 k-points): 14 s on 4 vCPUs (Intel Xeon).", "r²SCAN+rVV10+SOC single point with band energies (12 atoms, 18 k-points, bands at 13 k-points): 16 s on 16 vCPUs (Intel Xeon).", "Together these used 35 vCPU-minutes."]}}